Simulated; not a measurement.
{"formula": "V2MnRu", "space_group": "Fm-3m", "property": "plasma frequency and Fermi velocity", "method": {"name": "r²SCAN", "program": "The DFT code and BoltzTraP2 26.3.1", "known_error": "In our tests on 28 metals, its plasma frequencies missed the measured ones by 13% in the median and were mostly too high, most of all in the magnets Fe and FeSn, at 1.7 and 2.6 times the measured."}, "notes": ["BoltzTraP2 interpolated the bands from 816 irreducible k-points. The sums over the Fermi surface are at 300 K, without spin–orbit coupling. The plasma frequency is Drude's, unscreened. All electrons are taken to have one mean free path λ, which isn't calculated. Correlations that make electrons heavier are left out.", "These are the figures of the magnetic order that is given, and can change much with that order.", "The remaining notes are on the crystal's structure and ground state.", "r²SCAN can give a metal moments that are too large, or that the real one lacks, and can choose the wrong order."], "structure": {"cell": {"a": 5.989}, "sites": [["V", "8c", 0.25, 0.25, 0.25], ["Mn", "4a", 0, 0, 0], ["Ru", "4b", 0.5, 0.5, 0.5]], "relaxed_in": "r²SCAN", "starting_structure": "a calculated one from the Alexandria database"}, "values": {"plasma_frequency_eV": 4.53, "rms_fermi_velocity_1e5_m_per_s": 3.76, "resistivity_times_mean_free_path_1e-16_ohm_m2": 9.49, "spin_polarisation_of_current_percent": 27}, "ground_state": {"method": "r²SCAN", "program": "dft", "energy_above_hull_meV_per_atom": 48, "magnetic_order": "ferrimagnetic"}, "notes_on_the_results": {"notes": ["The mean plasma frequency is 3.61 eV for the spin of the positive moments and 2.73 eV for the spin of the negative moments, which add in squares. In these sums the two spins have 0.40 and 0.35 states per eV and atom, with root-mean-square velocities of 4.11 and 3.32 × 10⁵ m/s. With one relaxation time, the current's spin polarisation is 27%, in favour of the spin of the positive moments.", "The remaining notes are on the crystal's structure and ground state.", "Another structure of this formula, one from OQMD in space group P4/mmm, lies 14 meV per atom below the crystal."]}, "run_times": {"this_property": ["r²SCAN single point with band energies, 6 runs (4 atoms, 16×16×16 k-mesh, spin-polarised): from 10 s (bands at 145 k-points) to 22 s (bands at 320 k-points) on 4 vCPUs (AMD EPYC), summing to 84 s.", "r²SCAN single point with band energies (4 atoms, 16×16×16 k-mesh, bands at 816 k-points, spin-polarised): 14 s on 16 vCPUs (AMD EPYC).", "BoltzTraP2, band interpolation and Boltzmann transport, 4 runs (4 atoms): from 10 s (9 bands, 56 irreducible k-points) to 23 s (10 bands, 816 irreducible k-points) on 4 vCPUs (AMD EPYC), summing to 59 s.", "Together these used 13 vCPU-minutes."]}}